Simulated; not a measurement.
{"formula": "MnPSe3", "space_group": "R-3", "property": "surface energy and band edges", "of": {"face": "(0 0 0 1)", "termination": "3 Se, with P at 0.59 Å beneath it as cut"}, "method": {"name": "r²SCAN+rVV10 on a slab, with HSE06 for the band edges that are marked so", "program": "dft", "known_error": "Magnets with a gap are untested, and on ten faces of other crystals ionisation energies were on average 0.8 eV too low in r²SCAN and 0.4 eV off in HSE06, and up to 1.7 and 1.1 too low."}, "notes": ["The slab was started in the crystal's magnetic order, and no other was tried at the face.", "Layers, chains or molecules can stay where the learned potential left them, with forces under the limit, so the outer atoms' moves are unsure.", "The moments are sizes, for each element's outermost atoms, however deep those lie. Each is within a sphere whose radius is about 0.4 of its atom's shortest bond, so a change in that bond at the face changes the value by that alone.", "The cut breaks no bond between nearest neighbours.", "The slab's atoms weren't shaken in DFT, so any distortion that orders the orbitals at the face may have been missed. In our tests with a U on six faces whose ions have a choice of orbitals, shaking lowered two surface energies, by 12 and 23%.", "The slab is bare and stoichiometric. A learned potential (PET-OMat) chose its cut and starting positions, from which r²SCAN+rVV10 relaxed it, with its middle held. A reconstruction may have been missed.", "The remaining notes are on the crystal's structure and ground state.", "Without a U, the gap in r²SCAN+rVV10 of a compound with moments on an open d shell can be several times too narrow.", "r²SCAN+rVV10 can choose the wrong magnetic order, or give one to a crystal that really has none."], "structure": {"cell": {"a": 6.354, "c": 20.072}, "sites": [["Mn", "6c", 0, 0, 0.1675], ["P", "6c", 0, 0, 0.4446], ["Se", "18f", -0.0009, 0.3351, 0.2512]], "relaxed_in": "r²SCAN+rVV10", "starting_structure": "a calculated one from the Materials Project", "slab": {"atoms": 30, "thickness_A": 20.1, "surface_cell": {"a": 6.35, "b": 6.35, "gamma": 120.0}}}, "values": {"surface_energy_J_per_m2": 0.14, "cleavage_energy_meV_per_A2": 17.9, "ionisation_energy_eV": 5.71, "electron_affinity_eV": 4.13, "ionisation_energy_hse06_eV": 6.21, "electron_affinity_hse06_eV": 3.79, "gap_at_face_eV": 1.58, "tensile_surface_stress_averaged_over_directions_N_per_m": 0.0, "outer_atoms_move_out_from_slab_middle_A": {"Se": 0.01}, "moment_within_spheres_of_topmost_atoms_μB": {"Mn": 4.38}, "their_moment_within_spheres_in_the_crystal_μB": {"Mn": 4.38}}, "ground_state": {"method": "r²SCAN+rVV10", "program": "dft", "energy_above_hull_meV_per_atom": 0, "magnetic_order": "antiferromagnetic"}, "run_times": {"this_property": ["The learned potential PET-OMat, first guess at the structure, which DFT may not use (10 atoms): 15 s on 4 vCPUs (AMD EPYC).", "The learned potential PET-OMat, screening and relaxations of candidate slabs, 3 runs (at most 96 atoms): from 37 s (1 face) to 2.7 min (13 faces) on 16 vCPUs, summing to 4.1 min.", "r²SCAN+rVV10 relaxation in a fixed cell, 10 runs (spin-polarised, cell with vacuum): from 14 s (30 atoms, 9 k-points, 2 steps) to 3.7 min (40 atoms, 12 k-points, 6 steps) on 16 vCPUs, summing to 15 min.", "r²SCAN+rVV10 single point, 16 runs (spin-polarised): from 17 s (20 atoms, 16 k-points, cell with vacuum) to 2.5 min (50 atoms, 20 k-points, cell with vacuum) on 16 vCPUs, summing to 15 min.", "r²SCAN+rVV10 single point, 4 runs (spin-polarised): from 19 s (10 atoms, 4×4×4 k-mesh) to 39 s (10 atoms, 60 k-points) on 4 vCPUs (AMD EPYC), summing to 2.0 min.", "r²SCAN+rVV10 single point with band energies, 5 runs (spin-polarised, cell with vacuum): from 38 s (30 atoms, 16 k-points, bands at 8 k-points) to 5.1 min (50 atoms, 20 k-points, bands at 20 k-points) on 16 vCPUs (AMD EPYC), summing to 15 min.", "r²SCAN+rVV10 single point with band energies (10 atoms, 36 k-points, bands at 1 k-point, spin-polarised): 18 s on 4 vCPUs (AMD EPYC).", "HSE06 single point with band energies (10 atoms, 36 k-points, bands at 3 k-points, spin-polarised): 45 s on 16 vCPUs (AMD EPYC).", "HSE06 single point, 5 runs (spin-polarised, cell with vacuum): from 12 min (20 atoms, 4 k-points) to 55 min (30 atoms, 9 k-points) on 16 vCPUs (AMD EPYC), summing to 2.7 h.", "Together these used 56 vCPU-hours.", "These runs were for 5 cuts of its faces together."]}}